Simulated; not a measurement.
{"formula": "LiCaOCl", "space_group": "P6_3mc", "property": "Bader charges", "method": {"name": "r²SCAN, with Bader's analysis of the density", "program": "our DFT code", "known_error": "In our tests on over 100 crystals, our DFT code's and VASP's mean charges of an element differed by 0.01 e in the median, and by about 0.3 e at most, in perchlorates, where our DFT code's match a calculation with all the electrons."}, "notes": ["A Bader charge is not an oxidation state: in a salt it's usually smaller, and in an alloy it also counts how the atoms share the space.", "Our own script averages the atoms' charges, and gives any maximum of the density on a bond between two like atoms of a non-metal or metalloid to those atoms.", "The remaining notes are on the crystal's structure and ground state.", "The gap in r²SCAN is typically 20 to 30% too narrow, by our tests."], "structure": {"cell": {"a": 3.693, "c": 11.598}, "sites": [["Li", "2a", 0, 0, 0], ["Ca", "2b", "1/3", "2/3", 0.2119], ["O", "2a", 0, 0, 0.1544], ["Cl", "2b", "1/3", "2/3", 0.8998]], "relaxed_in": "r²SCAN", "starting_structure": "a calculated one from the Open Quantum Materials Database"}, "values": {"mean_charges_e": {"Li": 0.89, "Ca": 1.55, "O": -1.55, "Cl": -0.89}, "mean_basin_volumes_Å3": {"Li": 3.4, "Ca": 13.1, "O": 20.7, "Cl": 31.4}}, "ground_state": {"method": "r²SCAN", "program": "our DFT code", "energy_above_hull_meV_per_atom": 65, "magnetic_order": "none"}, "run_times": {"this_property": ["Our DFT code, r²SCAN single point with Bader charges (8 atoms, 400 k-points): 19 s on 4 vCPUs (Intel Xeon)."]}}